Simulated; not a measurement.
{"formula": "Tl2TeI6", "space_group": "P2_1/c", "property": "electric field gradients and quadrupole couplings", "method": {"name": "r²SCAN+rVV10", "program": "dft", "known_error": "In our tests on 74 crystals, 83 quadrupole couplings of various elements lay typically 10% from the measured ones, and within 25% four times in five, though small ones can be far off."}, "notes": ["The gradients are for atoms at rest. Vzz is the tensor's principal value of largest size. A coupling is the size of eQVzz/h, for the isotope's tabulated quadrupole moment Q (Stone, IAEA, INDC(NDS)-0833, 2021). A site's number counts its element's sites in the structure's order.", "Spin–orbit coupling is left out, which can move the gradients at and beside Tl, Te and I. In our tests it moved some heavy elements' by next to nothing, and Bi's in Bi₂Se₃ by over half.", "We haven't compared a gradient at Tl with measurement, so the known error doesn't cover it.", "The remaining notes are on the crystal's structure and ground state.", "Without spin–orbit coupling, the gap in r²SCAN+rVV10 of a halide of Tl or Pb is typically about 10% too narrow.", "With spin–orbit coupling a gap in r²SCAN+rVV10 is usually too narrow, so it needn't be nearer the real one than the gap without."], "caution": "The crystal's structure or ground state is in some doubt; see the notes after the results.", "structure": {"cell": {"a": 7.682, "b": 8.34, "c": 13.541, "beta": 123.75}, "sites": [["Tl", "4e", 0.2903, 0.096, 0.753], ["Te", "2a", 0, 0, 0], ["I", "4e", 0.1619, 0.0061, 0.2553], ["I", "4e", 0.2266, 0.6947, 0.0394], ["I", "4e", 0.3616, 0.1917, 0.0443]], "relaxed_in": "r²SCAN+rVV10", "starting_structure": "a measured one from the Crystallography Open Database"}, "values": {"sites": {"Tl": {"Vzz_1e21_V_per_m2": -4.25, "asymmetry": 0.17}, "Te": {"Vzz_1e21_V_per_m2": 2.52, "asymmetry": 0.53}, "I1": {"Vzz_1e21_V_per_m2": 55.5, "asymmetry": 0.16, "Vzz_axis": "towards a neighbouring Te", "isotope": "127I", "quadrupole_coupling_size_MHz": 924, "highest_NQR_line_MHz": 276}, "I2": {"Vzz_1e21_V_per_m2": 57.5, "asymmetry": 0.13, "Vzz_axis": "towards a neighbouring Te", "isotope": "127I", "quadrupole_coupling_size_MHz": 957, "highest_NQR_line_MHz": 286}, "I3": {"Vzz_1e21_V_per_m2": 55.1, "asymmetry": 0.05, "Vzz_axis": "towards a neighbouring Te", "isotope": "127I", "quadrupole_coupling_size_MHz": 917, "highest_NQR_line_MHz": 275}}}, "ground_state": {"method": "r²SCAN+rVV10", "program": "dft", "energy_above_hull_meV_per_atom": 0, "magnetic_order": "none"}, "notes_on_the_results": {"notes": ["By Löwdin's projections, I1's p orbital along the axis of Vzz holds 1.49 electrons, and the two across it 1.85 each on average; I2's p orbital along the axis of Vzz holds 1.48 electrons, and the two across it 1.86 each on average; I3's p orbital along the axis of Vzz holds 1.49 electrons, and the two across it 1.84 each on average. These counts move charge from anions to cations, so they compare only between sites with like neighbours, and to about 0.03 electron. In our tests such counts followed large changes of a gradient, but not always those of about 10%.", "The remaining notes are on the crystal's structure and ground state.", "Only estimates put some other structures of this formula higher, so one may still be lower. They rest partly on a stored DFT result in the DFT code's r²SCAN+rVV10, and partly on a structure that a learned potential relaxed, and DFT didn't.", "The ground state's band edges weren't searched for again with spin–orbit coupling, so its gap with that may be too wide."]}, "run_times": {"this_property": ["r²SCAN+rVV10 single point with electric field gradients (18 atoms, 60 k-points): 22 s on 16 vCPUs (AMD EPYC).", "r²SCAN+rVV10 single point (18 atoms, 60 k-points): 37 s on 16 vCPUs (AMD EPYC).", "Together these used 16 vCPU-minutes."]}}